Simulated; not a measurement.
{"formula": "CaBiCuSe3", "space_group": "P2_1/m", "property": "Bader charges", "method": {"name": "r²SCAN+rVV10, with Bader's analysis of the density", "program": "our DFT code", "known_error": "In our tests on over 100 crystals, our DFT code's and VASP's mean charges of an element differed by 0.01 e in the median, and by about 0.3 e at most, in perchlorates, where our DFT code's match a calculation with all the electrons."}, "notes": ["Sites are numbered by element in the order of the structure's list, and are given only where an element's atoms differ by 0.05 e or more.", "A Bader charge is not an oxidation state: in a salt it's usually smaller, and in an alloy it also counts how the atoms share the space.", "Our own script averages the atoms' charges, and gives any maximum of the density on a bond between two like atoms of a non-metal or metalloid to those atoms.", "The values leave out spin–orbit coupling.", "The remaining notes are on the crystal's structure and ground state.", "The ground state's two gaps alone don't show whether spin–orbit coupling has inverted the bands.", "r²SCAN+rVV10 puts Cu's and Ag's filled d levels too high, so such a compound's gap is typically 0.6 to 1.1 eV too narrow, and can close.", "With spin–orbit coupling a gap in r²SCAN+rVV10 is usually too narrow, unless the bands are inverted, so it needn't be nearer the real one than the gap without."], "structure": {"cell": {"a": 8.472, "b": 4.018, "c": 8.852, "beta": 101.45}, "sites": [["Ca", "2e", 0.1722, 0.25, 0.2413], ["Bi", "2e", 0.6664, 0.25, 0.1666], ["Cu", "2e", 0.0737, 0.25, 0.5738], ["Se", "2e", 0.0946, 0.25, 0.8675], ["Se", "2e", 0.585, 0.25, 0.8296], ["Se", "2e", 0.7773, 0.25, 0.4981]], "relaxed_in": "r²SCAN+rVV10", "starting_structure": "a calculated one from the Alexandria database"}, "values": {"mean_charges_e": {"Ca": 1.51, "Bi": 1.21, "Cu": 0.28, "Se": -1.0}, "charges_of_unlike_sites_e": {"Se1": -1.05, "Se2": -1.01, "Se3": -0.94}, "mean_basin_volumes_Å3": {"Ca": 14.3, "Bi": 22.5, "Cu": 13.8, "Se": 32.4}}, "ground_state": {"method": "r²SCAN+rVV10", "program": "our DFT code", "energy_above_hull_meV_per_atom": 60, "magnetic_order": "none"}, "run_times": {"this_property": ["Our DFT code, r²SCAN+rVV10 single point with Bader charges (12 atoms, 144 k-points): 22 s on 16 vCPUs (AMD EPYC)."]}}